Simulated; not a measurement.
{"formula": "Ti2O3", "space_group": "R-3c", "property": "the elastic constants, and the bulk, shear and Young's moduli", "method": {"name": "small strains, starting from the crystal as relaxed in revPBE+D3", "program": "our DFT code", "run_in": "revPBE+D3", "as_run": ["Our DFT code strained the relaxed crystal, in revPBE+D3."], "in_general": "The cell is strained slightly along each independent direction, its atoms are relaxed, and the elastic constants are read from the stresses, in the ground state's own method and magnetic order. The moduli are Hill's means for a dense polycrystal at 0 K. They say how a perfect crystal gives at first, and nothing of when it yields or breaks. Our DFT code, VASP or ABINIT gives the forces and stresses, and our own scripts fit the constants to them. Outside our DFT code they also relax the atoms, and they correct VASP's stress for its cutoff."}, "notes": ["Our DFT code strained the relaxed crystal, in revPBE+D3."], "values": {"bulk_modulus_in_GPa": 224, "shear_modulus_in_GPa": 88, "Young's_modulus_in_GPa": 233}, "structure": {"cell": {"a": 5.065, "c": 13.839}, "sites": [["Ti", "12c", 0, 0, 0.1549], ["O", "18e", 0.3149, 0, 0.25]], "relaxed_in": "revPBE+D3", "starting_structure": "a measured one from the Crystallography Open Database"}, "notes_on_the_results": {"notes": ["Elastic constants in GPa (atoms relaxed under strains of about 2%, x along a and y in the plane of a and b): C₁₁ = 342, C₁₂ = 167, C₁₃ = 170, C₃₃ = 314, C₄₄ = 96.3, C₁₄ = −7.5.", "A polycrystal, by Hill's mean: bulk modulus 224 GPa, shear modulus 88.0 GPa, Young's modulus 233 GPa, Poisson's ratio 0.33."]}, "run_times": {"this_calculation": ["Our DFT code, revPBE+D3 relaxation in a fixed cell for the elastic constants, 4 runs (10 atoms, 14×14×14 k-mesh, 5 steps): 53 to 79 s each on 16 vCPUs, summing to 4.7 min."]}}